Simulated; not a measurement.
{"formula": "CaSeO4·2H2O", "space_group": "C2/c", "property": "orbital make-up of the electronic states", "method": {"name": "r²SCAN+rVV10, with Löwdin's projections of the states", "program": "our DFT code", "known_error": "In our tests on 61 crystals, our DFT code and VASP agreed within 0.05 eV on a centre and 1 point on a share nine times in ten, but another choice of orbitals often changes a share by 10 to 60% of itself, and typically moves a centre by 0.1 eV, or by 0.3 for an early metal's d and 0.7 for a metal's p."}, "notes": ["Our DFT code projects the states on free atoms' orbitals, made orthogonal by Löwdin's method, and our own script averages over energy, so counts and shares are approximate.", "A shell's centre is the mean energy of the middle 80% of its filled states, over all its element's atoms, and its marks are the means around their 10% and 90% points. Its count includes its share of the bonds, so a formally empty shell has one too.", "What a shell has below the lowest energy that is counted, as in the 2s bands of N, O and F, is left out, so its count can be short.", "Energies are from the valence-band top, and states are counted down to −12 eV. A shell may have gaps between its marks, so its centre is a mean and needn't be a level. Weight in a distant band can pull a mark far out, and the centre too.", "The shares of the highest filled and the lowest empty state are means over any states that are degenerate with them. Those within 0.3 eV can differ, since a flatter band nearby can outweigh that state.", "The empty d shell of Ca is projected on for the shares, and not for the counts.", "The d shell of Ca is wide enough to take in part of the neighbours' states, so its weight in the filled states can be too high.", "These states are calculated without spin–orbit coupling, which would split Se 4p.", "The remaining notes are on the crystal's structure and ground state.", "The gap in r²SCAN+rVV10 is typically 20 to 30% too narrow, by our tests."], "caution": "Some of these results are doubtful; see the notes after them.", "structure": {"cell": {"a": 6.472, "b": 15.383, "c": 5.78, "beta": 116.8}, "sites": [["Ca", "4e", 0, 0.1678, 0.25], ["H", "8f", 0.2447, 0.0038, 0.574], ["H", "8f", 0.2443, 0.4154, 0.2575], ["Se", "4e", 0, 0.6707, 0.25], ["O", "8f", 0.1, 0.2691, 0.5884], ["O", "8f", 0.2227, 0.0666, 0.567], ["O", "8f", 0.2253, 0.3882, 0.9417]], "relaxed_in": "r²SCAN+rVV10", "starting_structure": "a calculated one from the Materials Project"}, "values": {"filled_shells": {"H 1s": {"electrons_per_atom": 0.4, "centre_eV": -5.97, "lower_mark_eV": -6.8, "upper_mark_eV": -3.2}, "Se 4p": {"electrons_per_atom": 1.4, "centre_eV": -4.9, "lower_mark_eV": -5.7, "upper_mark_eV": -3.6}, "O 2p": {"electrons_per_atom": 5.0, "centre_eV": -2.1, "lower_mark_eV": -5.9, "upper_mark_eV": -0.2}}, "shares_within_0.3_eV_of_the_valence_band_top_percent": {"O 2p": 98, "Ca 3d": 1, "the rest": 1}, "shares_within_0.3_eV_of_the_conduction_band_bottom_percent": {"O 2p": 30, "H 1s": 8, "Ca 3d": 1, "the rest": 62}, "shares_of_the_highest_filled_state_percent": {"O 2p": 99, "Ca 3d": 1, "the rest": 1}, "shares_of_the_lowest_empty_state_percent": {"O 2p": 26, "H 1s": 8, "the rest": 65}}, "ground_state": {"method": "r²SCAN+rVV10", "program": "our DFT code", "energy_above_hull_meV_per_atom": 3, "magnetic_order": "none"}, "notes_on_the_results": {"notes": ["The rest of the states lies in shells that aren't named, such as most elements' outer s, or in no orbital, as between the atoms. At the conduction-band bottom it is so large that the named shells are a poor description. Most metals' empty p shells aren't projected on, so their neighbours' counts and shares take in part of that weight."]}, "run_times": {"this_property": ["Our DFT code, r²SCAN+rVV10 single point with density of states, 2 runs (24 atoms, 5×5×5 k-mesh, 12×12×12 k-mesh for the density of states): 36 to 55 s each on 16 vCPUs (AMD EPYC).", "Of these, the runs added for the analysis of the shells (methods run: r²SCAN+rVV10) used 9.6 vCPU-minutes.", "Of these, the runs added for the analysis of the band edges (methods run: r²SCAN+rVV10) used 15 vCPU-minutes.", "A calculation may also rest on runs that weren't added for it."]}}